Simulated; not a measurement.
{"formula": "ZrTa(PO4)3", "space_group": "R3c", "property": "second-order optical susceptibility", "method": {"name": "r²SCAN perturbation theory to third order, for the electrons at low frequency with the ions held", "program": "The DFT code, with our own scripts for the figures over directions", "known_error": "In our tests on 17 crystals with gaps over 1.5 eV in r²SCAN, a main entry was typically 15% from the one measured with infrared light and at worst 3 times it, in NaNO₂, and small entries were far rougher."}, "notes": ["The response has local fields but no excitons, and keeps r²SCAN's own gap, which is about 4.4 eV on its k-mesh, though a mesh can miss the band edges.", "d is half of χ⁽²⁾, in Voigt's notation with x along a and z along c. Symmetry, and Kleinman's at low frequency, gives the entries that aren't listed, and all change sign in the inverted crystal.", "A powder's d is Kurtz and Perry's root mean square over orientations, which ignores phase matching. The largest d is a size, without its sign.", "Miller's ratio is the powder's d over the cube of the mean linear susceptibility.", "The values leave out spin–orbit coupling.", "The remaining notes are on the crystal's structure and ground state.", "In a wide-gap oxide of Ti, V, Nb, Ta, Mo or W, the gap in r²SCAN is typically 0 to 15% below the measured edge of absorption, by our tests.", "With spin–orbit coupling a gap in r²SCAN is usually too narrow, so it needn't be nearer the real one than the gap without."], "structure": {"cell": {"a": 8.803, "c": 22.515}, "sites": [["Zr", "6a", 0, 0, -0.0003], ["Ta", "6a", 0, 0, 0.2171], ["P", "18b", 0.0585, 0.3797, 0.2767], ["O", "18b", 0.0198, 0.1953, 0.5556], ["O", "18b", 0.047, 0.1998, 0.2671], ["O", "18b", 0.1411, 0.458, 0.6201], ["O", "18b", 0.1759, 0.466, 0.3317]], "relaxed_in": "r²SCAN", "starting_structure": "a guess, made by putting other elements into another crystal's structure, and relaxing or resizing it with learned potentials"}, "values": {"powder_d_pm_per_V": 0.57, "largest_d_with_pump_and_harmonic_polarised_alike_pm_per_V": 1.04, "light_polarised_for_that_d": "along c", "d_pm_per_V": {"d33": -1.04, "d22": 0.53, "d31": 0.24}, "refractive_indices_for_light_polarised": {"across c": 1.735, "along c": 1.703}, "miller_ratio_pm_per_V": 0.074}, "ground_state": {"method": "r²SCAN", "program": "dft", "energy_above_hull_meV_per_atom": 0, "magnetic_order": "none"}, "run_times": {"this_property": ["r²SCAN DFPT Raman tensors and χ⁽²⁾ with their ground state (34 atoms, 2×2×2 k-mesh, further k-points of its own for the field's response): 2.2 min on 16 vCPUs (Intel Xeon)."]}}